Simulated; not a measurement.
{"material": "Al(111) on La₂SiO₅(−101) (X1 oxyorthosilicate structure)", "family": "metal films on ceramics with which they would react", "design": {"metal": "Al(111)", "substrate": "La2SiO5(-101)"}, "interface": "Al(111) on La₂SiO₅(−101) (X1 oxyorthosilicate structure)", "metal_structure": "fcc", "model": "A clean film on a clean face, at 0 K. It is strained to a common cell with at least six of its atoms to a layer, and never to a smaller one or a multiple of that, even where the two lattices match, so it usually meets the face at many different sites. The work of adhesion is the work to part them, or twice the metal's surface energy if that is less. The contact angle follows from it by the Young–Dupré equation.", "method": "r²SCAN+rVV10 with PAW at 450 eV, in the DFT code. The learned potential PET-MAD searched for the face's reconstruction and the film's placing, and DFT relaxed the lowest that it found, with the ceramic's lower half held and the film's outer layers rigid. There is no dipole correction. Each material's crystal and surface energy, and an insulator's band edges, were calculated once beforehand, and aren't among this design's timed runs.", "check_against_measurements": {"summary": "This method failed its check. On 45 pairs that would react, changes in the work of adhesion were 1.3 J/m² from those of liquid drops, mostly read at second hand, where 0.45 was allowed and predicting none gives 0.94. Under half of the large changes had the right sign. The drops' works were divided by 0.78, for temperature. A real drop lies on the products of its reaction, while this film lies on the unreacted crystal. The angle was not scored, and the height and any barrier are unchecked.", "properties": {}}, "work_of_adhesion_J_per_m2": 0.95, "work_to_part_J_per_m2": 0.95, "work_to_part_before_sides_relax_J_per_m2": 1.51, "work_to_part_by_PET_MAD_J_per_m2": 0.81, "given_back_as_sides_relax_J_per_m2": {"film": 0.24, "ceramic": 0.33}, "contact_angle_degrees": 94, "metal_surface_energy_J_per_m2": 1.03, "ceramic_surface_energy_mean_of_both_faces_J_per_m2": 0.92, "first_layer_above_highest_ceramic_atom_angstrom": 2.14, "first_layer_to_nearest_ceramic_atom": {"Al–O": {"least_angstrom": 1.85, "mean_angstrom": 3.05, "film_atoms": 11, "film_atoms_near_the_least": 3, "near_means_within_angstrom": 0.35}, "Al–La": {"least_angstrom": 3.31, "mean_angstrom": 3.71, "film_atoms": 11, "film_atoms_near_the_least": 5, "near_means_within_angstrom": 0.35}, "Al–Si": {"least_angstrom": 3.14, "mean_angstrom": 4.21, "film_atoms": 11, "film_atoms_near_the_least": 2, "near_means_within_angstrom": 0.35}}, "in_the_top_angstrom_of_a_cell_of_the_bare_face": "5 O and 2 La", "area_angstrom2": 72.4, "film_principal_strains": [0.0124, -0.0563], "angle_as_laid_between_film_shortest_in_plane_bond_and_face_shortest_repeat_degrees": 18.0, "k_mesh": [4, 3, 1], "electron_barrier_with_HSE06_edges_eV": 2.04, "ceramic_HSE06_gap_on_its_mesh_eV": 6.28, "barrier_range_over_the_middle_atoms_eV": 0.33, "barrier_definition": "The bulk's HSE06 conduction edge, lined up on the electrostatic potential at the slab's middle atoms, less the slab's r²SCAN+rVV10 Fermi level. The range is the span of those atoms' line-ups. That span is between single sites of a thin, relaxed slab, and isn't the mean's error. In 173 test designs the innermost atoms alone moved the mean by at most about 0.25 eV.", "bulk_HSE06_and_r2SCAN_edges_seconds_on_16_CPUs": 377, "crystals": ["La₂SiO₅ is indexed in P21/c, with a = 9.288 Å, b = 7.463 Å, c = 7.031 Å, β = 108.5°, as DFT relaxed it. It started from the Materials Project's entry mp-5152, which PET-MAD relaxed first."], "structure_relaxed_by_PET_MAD": {"cell_angstrom": [[0.0, 7.463, 0.0], [-9.705, 0.0, 0.0], [0.0, 0.0, 32.173]], "elements": ["O", "O", "O", "O", "O", "La", "La", "Si", "Si", "La", "La", "O", "O", "O", "O", "O", "O", "O", "O", "O", "O", "La", "La", "Si", "Si", "La", "La", "O", "O", "O", "O", "O", "O", "O", "O", "O", "O", "La", "La", "Si", "Si", "La", "La", "O", "O", "O", "O", "O", "O", "O", "O", "O", "O", "La", "La", "Si", "Si", "La", "La", "O", "O", "O", "O", "O", "Al", "Al", "Al", "Al", "Al", "Al", "Al", "Al", "Al", "Al", "Al", "Al", "Al", "Al", "Al", "Al", "Al", "Al", "Al", "Al", "Al", "Al", "Al", "Al", "Al", "Al", "Al", "Al", "Al", "Al", "Al", "Al", "Al", "Al", "Al", "Al", "Al", "Al", "Al", "Al", "Al", "Al", "Al", "Al"], "positions_angstrom": [[-1.15, 0.616, 5.5], [-4.599, 3.894, 5.762], [-7.136, 2.738, 5.928], [-2.465, 5.598, 6.047], [-7.154, 6.542, 6.165], [-2.511, 2.685, 6.361], [-8.574, 0.905, 6.425], [-1.699, 6.926, 6.542], [-5.698, 3.066, 6.633], [-8.412, 4.7, 6.858], [-4.842, 6.151, 6.825], [-0.263, 2.878, 7.126], [-4.922, 1.775, 7.206], [-0.341, 6.518, 7.402], [-2.771, 0.322, 7.454], [-6.142, 4.211, 7.765], [-2.663, 3.203, 8.635], [-6.057, 7.144, 8.937], [-8.469, 0.986, 8.927], [-3.936, 5.603, 9.116], [-8.627, 4.664, 9.195], [-3.975, 1.092, 9.443], [-0.358, 2.798, 9.576], [-3.194, 4.318, 9.734], [-7.126, 0.577, 9.789], [-0.274, 6.537, 9.946], [-6.35, 4.889, 10.086], [-1.666, 0.945, 10.34], [-6.379, 1.868, 10.385], [-1.83, 4.703, 10.556], [-4.241, 3.455, 10.637], [-7.688, 6.955, 10.896], [-4.115, 0.515, 11.905], [-7.59, 4.033, 12.096], [-0.291, 2.772, 12.187], [-5.395, 5.599, 12.414], [-0.452, 6.519, 12.401], [-5.444, 2.585, 12.637], [-1.832, 0.942, 12.771], [-4.654, 6.887, 13.025], [-8.633, 3.164, 12.999], [-1.768, 4.692, 13.169], [-7.874, 6.352, 13.231], [-3.171, 2.813, 13.645], [-7.853, 1.881, 13.569], [-3.303, 6.516, 13.88], [-5.728, 0.299, 13.896], [-9.181, 4.258, 14.105], [-5.686, 3.152, 14.99], [-9.046, 7.254, 15.184], [-1.786, 0.967, 15.442], [-7.023, 5.557, 15.462], [-1.809, 4.668, 15.687], [-6.982, 1.211, 15.838], [-3.315, 2.829, 15.997], [-6.055, 4.404, 15.989], [-0.319, 0.702, 16.108], [-3.088, 6.561, 16.516], [-9.29, 4.701, 16.473], [-4.813, 0.881, 16.868], [-9.274, 2.084, 16.45], [-4.606, 4.857, 16.509], [-6.91, 3.605, 17.148], [-0.647, 7.067, 17.316], [-10.037, 7.076, 19.138], [-9.088, 11.844, 19.804], [-8.138, 9.029, 19.693], [-12.625, 7.682, 19.812], [-11.774, 4.927, 19.601], [-10.879, 9.756, 19.7], [-14.954, 8.254, 18.654], [-14.459, 5.621, 19.67], [-13.656, 10.385, 19.732], [-17.018, 6.463, 19.558], [-16.291, 11.068, 18.959], [-9.714, 8.607, 22.015], [-8.831, 5.936, 22.021], [-7.929, 10.648, 22.025], [-12.362, 9.309, 22.034], [-11.46, 6.56, 22.02], [-10.603, 11.342, 22.026], [-15.025, 9.97, 22.056], [-14.139, 7.259, 22.043], [-13.258, 12.012, 22.002], [-16.754, 7.936, 21.952], [-15.913, 5.226, 21.972], [-9.477, 10.199, 24.37], [-8.595, 7.486, 24.37], [-7.713, 4.772, 24.37], [-12.124, 10.878, 24.37], [-11.242, 8.164, 24.37], [-10.36, 5.45, 24.37], [-14.771, 11.556, 24.37], [-13.888, 8.842, 24.37], [-13.006, 6.129, 24.37], [-16.535, 9.521, 24.37], [-15.653, 6.807, 24.37], [-10.065, 7.033, 26.673], [-9.183, 11.782, 26.673], [-8.301, 9.068, 26.673], [-12.712, 7.712, 26.673], [-11.83, 4.998, 26.673], [-10.948, 9.747, 26.673], [-15.359, 8.39, 26.673], [-14.477, 5.676, 26.673], [-13.594, 10.425, 26.673], [-17.123, 6.355, 26.673], [-16.241, 11.104, 26.673]]}, "structure_relaxed_by_DFT": {"cell_angstrom": [[0.0, 7.463, 0.0], [-9.705, 0.0, 0.0], [0.0, 0.0, 32.173]], "elements": ["O", "O", "O", "O", "O", "La", "La", "Si", "Si", "La", "La", "O", "O", "O", "O", "O", "O", "O", "O", "O", "O", "La", "La", "Si", "Si", "La", "La", "O", "O", "O", "O", "O", "O", "O", "O", "O", "O", "La", "La", "Si", "Si", "La", "La", "O", "O", "O", "O", "O", "O", "O", "O", "O", "O", "La", "La", "Si", "Si", "La", "La", "O", "O", "O", "O", "O", "Al", "Al", "Al", "Al", "Al", "Al", "Al", "Al", "Al", "Al", "Al", "Al", "Al", "Al", "Al", "Al", "Al", "Al", "Al", "Al", "Al", "Al", "Al", "Al", "Al", "Al", "Al", "Al", "Al", "Al", "Al", "Al", "Al", "Al", "Al", "Al", "Al", "Al", "Al", "Al", "Al", "Al", "Al", "Al"], "positions_angstrom": [[-1.15, 0.616, 5.5], [-4.599, 3.894, 5.762], [-7.136, 2.738, 5.928], [-2.465, 5.598, 6.047], [-7.154, 6.542, 6.165], [-2.511, 2.685, 6.361], [-8.574, 0.905, 6.425], [-1.699, 6.926, 6.542], [-5.698, 3.066, 6.633], [-8.412, 4.7, 6.858], [-4.842, 6.151, 6.825], [-0.263, 2.878, 7.126], [-4.922, 1.775, 7.206], [-0.341, 6.518, 7.402], [-2.771, 0.322, 7.454], [-6.142, 4.211, 7.765], [-2.663, 3.203, 8.635], [-6.057, 7.144, 8.937], [-8.469, 0.986, 8.927], [-3.936, 5.603, 9.116], [-8.627, 4.664, 9.195], [-3.975, 1.092, 9.443], [-0.358, 2.798, 9.576], [-3.194, 4.318, 9.734], [-7.126, 0.577, 9.789], [-0.274, 6.537, 9.946], [-6.35, 4.889, 10.086], [-1.666, 0.945, 10.34], [-6.379, 1.868, 10.385], [-1.83, 4.703, 10.556], [-4.241, 3.455, 10.637], [-7.688, 6.955, 10.896], [-4.107, 0.495, 11.872], [-7.573, 4.025, 12.068], [-0.27, 2.739, 12.151], [-5.398, 5.58, 12.39], [-0.449, 6.515, 12.371], [-5.438, 2.56, 12.637], [-1.827, 0.927, 12.782], [-4.639, 6.863, 12.997], [-8.61, 3.138, 12.966], [-1.743, 4.676, 13.172], [-7.855, 6.336, 13.23], [-3.151, 2.802, 13.627], [-7.811, 1.858, 13.519], [-3.277, 6.499, 13.84], [-5.705, 0.282, 13.876], [-9.164, 4.226, 14.074], [-5.686, 3.158, 14.968], [-9.033, 7.261, 15.131], [-1.761, 0.975, 15.427], [-7.023, 5.55, 15.439], [-1.786, 4.663, 15.668], [-6.943, 1.207, 15.822], [-3.31, 2.841, 15.993], [-6.04, 4.411, 15.973], [-0.284, 0.706, 16.078], [-3.048, 6.569, 16.525], [-9.252, 4.676, 16.45], [-4.791, 0.912, 16.859], [-9.216, 2.082, 16.409], [-4.583, 4.884, 16.46], [-6.861, 3.616, 17.16], [-0.583, 7.09, 17.305], [-10.01, 7.096, 19.133], [-9.063, 11.863, 19.766], [-8.101, 9.034, 19.636], [-12.608, 7.723, 19.776], [-11.742, 4.975, 19.582], [-10.853, 9.796, 19.582], [-14.963, 8.302, 18.646], [-14.42, 5.66, 19.633], [-13.583, 10.422, 19.667], [-16.981, 6.467, 19.467], [-16.225, 11.09, 18.977], [-9.749, 8.596, 21.954], [-8.866, 5.942, 21.98], [-7.965, 10.628, 21.994], [-12.39, 9.308, 21.994], [-11.496, 6.554, 21.981], [-10.629, 11.326, 21.974], [-15.064, 9.961, 21.977], [-14.18, 7.267, 21.998], [-13.284, 12.0, 21.975], [-16.783, 7.919, 21.928], [-15.954, 5.209, 21.912], [-9.488, 10.192, 24.335], [-8.606, 7.478, 24.335], [-7.723, 4.764, 24.335], [-12.134, 10.87, 24.335], [-11.252, 8.156, 24.335], [-10.37, 5.443, 24.335], [-14.781, 11.549, 24.335], [-13.899, 8.835, 24.335], [-13.017, 6.121, 24.335], [-16.546, 9.513, 24.335], [-15.664, 6.8, 24.335], [-10.076, 7.026, 26.638], [-9.194, 11.775, 26.638], [-8.311, 9.061, 26.638], [-12.723, 7.704, 26.638], [-11.84, 4.99, 26.638], [-10.958, 9.74, 26.638], [-15.369, 8.383, 26.638], [-14.487, 5.669, 26.638], [-13.605, 10.418, 26.638], [-17.134, 6.347, 26.638], [-16.252, 11.096, 26.638]]}, "notes_on_the_results": {"warnings": ["By PET-MAD's energies of known phases, these two would react, by 0.22 eV an atom. This is their contact before any new phase has grown."]}, "run_times": ["search of a film's placings with PET-MAD (108 atoms): 115 s on 16 vCPUs (AMD EPYC).", "r²SCAN+rVV10 relaxation of a slab, 5 runs (44 to 108 atoms): 21 to 439 s each on 16 vCPUs (AMD EPYC).", "r²SCAN+rVV10 levels of a slab (108 atoms): 78 s on 16 vCPUs (Intel Xeon)."]}